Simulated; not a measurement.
{"series": "The residual resistivity of metals with Re on sites of the host, about 6 for each 100 of all the crystal's sites", "what_changes": "the host", "about": "These values are gathered from the members' own records, and the series may have further members that aren't given here. A pair of members is compared in the methods that have both. The methods disagree on it if two put it in opposite orders, each by more than any stated margin, and it's otherwise too close to tell if one is within that margin. Signs are counted likewise. A percentage is null where the mean size is within the margin. Agreement between methods doesn't show that they're right.", "quantities": [{"quantity": "the residual resistivity, in µΩ·cm", "methods_and_checks": ["The Kubo–Greenwood formula on plane-wave DFT in VASP, with our own extrapolation from an added scattering rate η to none, in three random supercells of about 200 sites, with their atoms at rest after relaxations by a learned potential and then PBEsol. The cells' scatter leaves a value unsure by several per cent or more, in all the methods alike, so close members' order is unsure. We didn't calculate whether a crystal would hold so much disorder. We compared about 680 of our results with about 3 defects for each 100 sites, in PBEsol, with the dilute limit by another method and program, which they needn't match exactly. In hosts with ample carriers, about 530 defects with no spin gave a median of 0.99 times that limit, with four fifths between 0.78 and 1.22 times, and all between 0.3 and 2.5. Another 70 weak scatterers, whose limit is under 5 µΩ·cm, gave 0.8 to 2.3 times, and 34 that were run with spin 0.2 to 1.9. In semimetals and other hosts with few carriers, 46 gave 0.1 to 3.3 times. That leaves out the cases that we call unresolved and ten whose guests lay in another place, and no larger amount was compared. The functionals share these errors, so their spread is no bound on them. This method narrowly passed its lab check on crystals. r²SCAN (or PBEsol, for three with moments) was off by a factor of 1.32 on average, where our limit for passing is 1.35, against the measured residual resistivities of 21 crystals with 2 to 26% of vacancies or solutes. It gave 0.6 to 1.3 times the measured value, but 3.5 times for one nitride whose perfect crystal is unstable. It put in the right order all ten pairs that differ only in amount, and whose measured values differ by over 20%. None had interstitials or exchanged atoms, and none was of NiAl, TiN, Ru, Mo, Rh or Ir."], "members": [{"member": "Mo (bcc), with 6.0 for each 100 of all its sites", "note": "Spin–orbit coupling, which these values lack, raised the resistivity of a lone defect of their sort by 27% in our other runs.", "r²SCAN": 1.3, "PBEsol": 1.2, "LDA": 1.2}, {"member": "Ru (hcp), with 6.2 for each 100 of all its sites", "r²SCAN": 3.7, "PBEsol": 3.5, "LDA": 3.5}, {"member": "W (bcc), with 6.0 for each 100 of all its sites", "note": "Spin–orbit coupling, which these values lack, raised the resistivity of a lone defect of their sort by 20% in our other runs.", "r²SCAN": 3.3, "PBEsol": 2.9, "LDA": 2.7}], "agreement": {"margin": 2.0, "all methods": {"on_each_member's_sign": {"agree": 2, "disagree": 0, "too_close_to_tell": 1}, "on_each_pair's_order": {"agree": 1, "disagree": 0, "too_close_to_tell": 2}}, "PBEsol against r²SCAN": {"on_each_member's_sign": {"agree": 2, "disagree": 0, "too_close_to_tell": 1}, "on_each_pair's_order": {"agree": 1, "disagree": 0, "too_close_to_tell": 2}, "mean_difference": -0.233, "mean_absolute_difference_as_percent_of_the_mean_size": 8.4, "mean_absolute_difference_in_changes_between_members_as_percent_of_their_mean_size": null}, "LDA against r²SCAN": {"on_each_member's_sign": {"agree": 2, "disagree": 0, "too_close_to_tell": 1}, "on_each_pair's_order": {"agree": 1, "disagree": 0, "too_close_to_tell": 2}, "mean_difference": -0.3, "mean_absolute_difference_as_percent_of_the_mean_size": 10.8, "mean_absolute_difference_in_changes_between_members_as_percent_of_their_mean_size": null}}}]}